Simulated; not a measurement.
{"formula": "CaCu2O4", "space_group": "Pmna", "property": "electric field gradients and quadrupole couplings", "method": {"name": "r²SCAN", "program": "dft", "known_error": "In our tests on 74 crystals, 83 quadrupole couplings of various elements lay typically 10% from the measured ones, and within 25% four times in five, though small ones can be far off."}, "notes": ["The gradients are for atoms at rest. Vzz is the tensor's principal value of largest size. A coupling is the size of eQVzz/h, for the isotope's tabulated quadrupole moment Q (Stone, IAEA, INDC(NDS)-0833, 2021). A site's number counts its element's sites in the structure's order.", "The remaining notes are on the crystal's structure and ground state.", "In our tests on oxides and fluorides of Cu or Ag that is beyond divalent, the gap in r²SCAN was typically 45 to 65% narrower than HSE06's, which may itself be too wide."], "caution": "Some of these results are doubtful; see the notes after them.", "structure": {"cell": {"a": 5.255, "b": 3.939, "c": 8.232}, "sites": [["Ca", "2a", 0, 0, 0], ["Cu", "4h", 0, 0.3242, 0.3596], ["O", "4f", 0.2681, 0.5, 0], ["O", "4g", 0.25, 0.0998, 0.25]], "relaxed_in": "r²SCAN", "starting_structure": "a calculated one from the Alexandria database"}, "values": {"sites": {"Ca": {"Vzz_1e21_V_per_m2": -1.45, "asymmetry": 0.05, "isotope": "43Ca", "quadrupole_coupling_size_MHz": 1.43, "highest_NQR_line_MHz": 0.307}, "Cu": {"Vzz_1e21_V_per_m2": -9.52, "asymmetry": 0.02, "Vzz_axis": "at 86° to its shortest bond (to O)", "isotope": "63Cu", "quadrupole_coupling_size_MHz": 50.7, "highest_NQR_line_MHz": 25.3}, "O1": {"Vzz_1e21_V_per_m2": -10.8, "asymmetry": 0.17, "isotope": "17O", "quadrupole_coupling_size_MHz": 6.69, "highest_NQR_line_MHz": 1.99}, "O2": {"Vzz_1e21_V_per_m2": -11.8, "asymmetry": 0.81, "isotope": "17O", "quadrupole_coupling_size_MHz": 7.33, "highest_NQR_line_MHz": 2.0}}}, "ground_state": {"method": "r²SCAN", "program": "dft", "energy_above_hull_meV_per_atom": 47, "magnetic_order": "none"}, "notes_on_the_results": {"notes": ["Among the atoms of Cu, Vzz lies along 2 different directions.", "By Löwdin's projections, Cu's d orbitals hold 9.15 electrons, and dxy + dx²−y² − (dxz + dyz)/2 − dz² is −0.67, with z along the axis of Vzz. These counts move charge from anions to cations, so they compare only between sites with like neighbours, and to about 0.03 electron. A positive imbalance makes Vzz more positive, but uneven p orbitals, which aren't counted, often outweigh it.", "Where the asymmetry is near 1, Vzz's sign and axis say little.", "The remaining notes are on the crystal's structure and ground state.", "The crystal lies 47 meV per atom above another structure of this formula, one from the Materials Project in space group I4_1/a."]}, "run_times": {"this_property": ["r²SCAN single point with electric field gradients (14 atoms, 210 k-points): 13 s on 4 vCPUs (AMD EPYC).", "r²SCAN single point (14 atoms, 210 k-points): 18 s on 4 vCPUs (AMD EPYC).", "Together these used 2.1 vCPU-minutes."]}}